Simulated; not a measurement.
{"formula": "NaMgCrCl6", "space_group": "P-31c", "property": "effective masses", "method": {"name": "r²SCAN+U without spin–orbit coupling or phonons, as the bare bands' conductivity masses, averaged over each edge's carriers at 300 K", "program": "The DFT code and BoltzTraP2 26.3.1"}, "notes": ["A carrier's mass is the harmonic mean over directions.", "The distance to the next band is the least at one k-point, among the states within 0.1 eV of the edge.", "A density-of-states mass is that of one band with both spins which would hold as many carriers.", "The moments are held in their order, which a real crystal may have lost at 300 K. Another order, even of nearly the same energy, can halve or double a heavy mass.", "These masses can depend strongly on the U, and with the same U two codes differed by a quarter in one of our tests. Real carriers in such a crystal may hop as small polarons, which are left out.", "Coordinates of k are in the reciprocal axes of the conventional cell.", "The remaining notes are on the crystal's structure and ground state.", "In our tests on five chlorides and bromides, the gap in r²SCAN with a U was up to 1.5 eV too narrow.", "r²SCAN+U can choose the wrong magnetic order, or give one to a crystal that really has none."], "caution": "Some of these results are doubtful; see the notes after them.", "structure": {"cell": {"a": 6.27, "c": 12.191}, "sites": [["Na", "2b", 0, 0, 0], ["Mg", "2c", "1/3", "2/3", 0.25], ["Cr", "2d", "2/3", "1/3", 0.25], ["Cl", "12i", 0.0156, 0.3687, 0.6381]], "relaxed_in": "r²SCAN+U (U = 1 eV on Cr)", "starting_structure": "a calculated one from the Alexandria database"}, "values": {"electron_mass_mₑ": 21, "electron_masses_by_direction_mₑ": {"in the ab plane": 19, "along c": 27}, "electron_density_of_states_mass_mₑ": 15, "effective_density_of_conduction_states_at_300_K_per_cm3": 1.5e+21, "conduction_bottom_at": "near k = (0.43, −0.19, 0.33)", "distance_to_the_next_conduction_band_of_its_spin_eV": 0.0, "distance_to_the_conduction_bottom_of_the_other_spin_eV": 1.29, "hole_mass_mₑ": 5.9, "hole_masses_by_direction_mₑ": {"in the ab plane": 7.1, "along c": 4.5}, "hole_density_of_states_mass_mₑ": 7.7, "effective_density_of_valence_states_at_300_K_per_cm3": 5.3e+20, "valence_top_at": "near k = (0.57, −0.29, 0.42)", "distance_to_the_next_valence_band_of_its_spin_eV": 0.0, "distance_to_the_valence_top_of_the_other_spin_eV": 0.29}, "ground_state": {"method": "r²SCAN+U", "program": "dft", "energy_above_hull_meV_per_atom": 0, "magnetic_order": "ferromagnetic", "kind_of_order_is_decided_in_this_method": false}, "notes_on_the_results": {"notes": ["The remaining notes are on the crystal's structure and ground state.", "The magnetic order is undecided, since the lowest states are too close to rank with confidence.", "The gap depends on the order: in r²SCAN+U and on the same k-points, another state, with opposed spins and no net moment, has a gap that is 0.07 eV wider."], "on_the_method": {"known_error": "We have no test on magnets or on bands as narrow as its electrons' and holes', whose masses depend strongly on the functional and the U, and whose real carriers often hop as small polarons."}}, "run_times": {"this_property": ["r²SCAN+U single point with band energies, 5 runs (18 atoms, 108 k-points, spin-polarised): from 15 s (bands at 1 k-point) to 67 s (bands at 320 k-points) on 16 vCPUs (Intel Xeon), summing to 3.6 min.", "BoltzTraP2, band interpolation and Boltzmann transport (18 atoms, 19 bands, 131 irreducible k-points): 6 s on 4 vCPUs (AMD EPYC).", "Together these used 57 vCPU-minutes."]}}